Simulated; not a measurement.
{"formula": "PtAgZn2", "space_group": "Fm-3m", "property": "orbital make-up of the electronic states", "method": {"name": "r²SCAN, with Löwdin's projections of the states", "program": "our DFT code", "known_error": "In our tests on 61 crystals, our DFT code and VASP agreed within 0.05 eV on a centre and 1 point on a share nine times in ten, but another choice of orbitals often changes a share by 10 to 60% of itself, and typically moves a centre by 0.1 eV, or by 0.3 for an early metal's d and 0.7 for a metal's p."}, "notes": ["Our DFT code projects the states on free atoms' orbitals, made orthogonal by Löwdin's method, and our own script averages over energy, so counts and shares are approximate.", "A shell's centre is the mean energy of the middle 80% of its filled states, over all its element's atoms, and its marks are the means around their 10% and 90% points. Its count includes its share of the bonds, so a formally empty shell has one too.", "In our tests against measurement (in arXiv:1505.05245 and arXiv:2007.11150), r²SCAN put the d states of Zn and Cd 1.6 to 3.2 eV too high.", "Energies are from the Fermi level, and states are counted down to −12 eV, or −17 for Zn 3d. A shell may have gaps between its marks, so its centre is a mean and needn't be a level. Weight in a distant band can pull a mark far out, and the centre too.", "Densities of states are of both spins, and are converged to about 5%, except beside narrow peaks and in dips. Those at the Fermi level are averaged over about 0.1 eV, so beside a steep edge they take in its tail.", "These states are calculated without spin–orbit coupling, which would split Pt 5d."], "caution": "Some of these results are doubtful; see the notes after them.", "values": {"filled_shells": {"Pt 5d": {"electrons_per_atom": 9.4, "centre_eV": -3.35, "lower_mark_eV": -6.0, "upper_mark_eV": -2.1}, "Ag 4d": {"electrons_per_atom": 9.9, "centre_eV": -5.45, "lower_mark_eV": -7.1, "upper_mark_eV": -3.8}, "Zn 3d": {"electrons_per_atom": 10.0, "centre_eV": -7.67, "lower_mark_eV": -8.1, "upper_mark_eV": -6.7}}, "states_at_the_fermi_level_per_eV_per_atom": 0.28, "mean_states_per_eV_per_atom_in_ranges_from_the_fermi_level": {"−1.5 to 0 eV": 0.29, "−0.3 to 0 eV": 0.29, "0 to 0.3 eV": 0.28, "0 to 1.5 eV": 0.25}, "shares_at_the_fermi_level_percent": {"Pt 5d": 20, "Ag 4d": 4, "Zn 3d": 1, "the rest": 74}, "states_at_the_fermi_level_per_eV_per_atom_of_its_element": {"Pt 5d": 0.23, "Ag 4d": 0.046, "Zn 3d": 0.007}}, "structure": {"cell": {"a": 6.179}, "sites": [["Pt", "4a", 0, 0, 0], ["Ag", "4b", 0.5, 0.5, 0.5], ["Zn", "8c", 0.25, 0.25, 0.25]], "relaxed_in": "r²SCAN", "starting_structure": "a calculated one from the Alexandria database"}, "ground_state": {"method": "r²SCAN", "program": "our DFT code", "energy_above_hull_meV_per_atom": 38, "magnetic_order": "none"}, "notes_on_the_results": {"notes": ["Within 1.5 eV of the Fermi level the density of states, per eV and atom and averaged over about 0.1 eV, is highest (0.31) at −1.15 eV. Within 1.5 eV of the Fermi level it is lowest (0.21) at the upper end of that range.", "The rest of the states lies in shells that aren't named, such as most elements' outer s, or in no orbital, as between the atoms. At the Fermi level it is so large that the named shells are a poor description. Most metals' empty p shells aren't projected on, so their neighbours' counts and shares take in part of that weight."]}, "run_times": {"this_property": ["Our DFT code, r²SCAN single point with density of states (4 atoms, 10×10×10 k-mesh, 18×18×18 k-mesh for the density of states): 13 s on 4 vCPUs (Intel Xeon)."]}}